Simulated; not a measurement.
{"formula": "C4H13Na5O16P2", "space_group": "C2/c", "property": "effective masses", "method": {"name": "r²SCAN+rVV10 without spin–orbit coupling or phonons, as the bare bands' conductivity masses, averaged over each edge's carriers at 300 K", "program": "The DFT code and BoltzTraP2 26.3.1"}, "notes": ["A carrier's mass is the harmonic mean over directions.", "The distance to the next band is the least at one k-point, among the states within 0.1 eV of the edge.", "A density-of-states mass gives the effective density of states at 300 K, and can lie under the conductivity mass where a band isn't parabolic.", "Values are capped at 50 mₑ. A heavier mass is only rough, and the interpolation's noise can make it far too light.", "Coordinates of k are in the reciprocal axes of the conventional cell.", "The remaining notes are on the crystal's structure and ground state.", "The gap in r²SCAN+rVV10 is typically 20 to 30% too narrow, by our tests."], "caution": "Some of these results are doubtful; see the notes after them.", "structure": {"cell": {"a": 6.864, "b": 17.675, "c": 12.978, "beta": 97.39}, "sites": [["Na", "4e", 0, 0.3277, 0.25], ["Na", "8f", 0.1123, 0.1554, 0.8561], ["Na", "8f", 0.1874, 0.4854, 0.6022], ["H", "4a", 0, 0, 0], ["H", "8f", 0.0245, 0.3833, 0.4419], ["H", "8f", 0.0111, 0.2984, 0.0271], ["H", "8f", 0.1087, 0.1335, 0.1394], ["H", "8f", 0.1676, 0.2246, 0.5899], ["H", "8f", 0.1484, 0.186, 0.479], ["H", "8f", 0.1315, 0.3687, 0.8518], ["C", "8f", 0.2436, 0.1204, 0.191], ["C", "8f", 0.2447, 0.3273, 0.7145], ["P", "8f", 0.2124, 0.0283, 0.6489], ["O", "8f", 0.0034, 0.023, 0.5872], ["O", "8f", 0.0736, 0.2096, 0.5301], ["O", "8f", 0.0633, 0.3399, 0.0725], ["O", "8f", 0.1336, 0.4748, 0.4245], ["O", "8f", 0.2248, 0.0935, 0.7237], ["O", "8f", 0.2338, 0.2574, 0.732], ["O", "8f", 0.2481, 0.3567, 0.6265], ["O", "8f", 0.2425, 0.0441, 0.2251]], "relaxed_in": "r²SCAN+rVV10", "starting_structure": "a measured one from the Crystallography Open Database"}, "values": {"electron_mass_mₑ": 3.6, "electron_masses_by_direction_mₑ": {"at 7° from a": 2.0, "at 7° from the normal to the ab plane": 3.5, "along b": 37}, "electron_density_of_states_mass_mₑ": 3.9, "effective_density_of_conduction_states_at_300_K_per_cm3": 1.9e+20, "conduction_bottom_at": "zone-boundary point k = (0, 1, 0)", "distance_to_the_next_conduction_band_eV": 0.0, "hole_mass_mₑ": 45, "hole_masses_by_direction_mₑ": {"along b": 30, "at 12° from the normal to the ab plane": 50, "at 12° from a": "over 50"}, "hole_density_of_states_mass_mₑ": 19, "effective_density_of_valence_states_at_300_K_per_cm3": 2.1e+21, "valence_top_at": "near k = (0.27, 0, −0.42)", "distance_to_the_next_valence_band_eV": 0.0}, "ground_state": {"method": "r²SCAN+rVV10", "program": "dft", "energy_above_hull_meV_per_atom": 75, "magnetic_order": "none"}, "notes_on_the_results": {"notes": ["Holes, whose edge lies at a point near k = (0.27, 0, −0.42): 29.9 mₑ along b, 49.5 at 12° from the normal to the ab plane and 80 at 12° from a, with a harmonic mean of 45.3. Their density-of-states mass, with all bands and valleys, is 19.2 mₑ. At the edge's own wavevector, the next band lies 0.04 eV lower. Among the states within 0.1 eV of the edge, that vertical distance falls to zero.", "HSE06 puts the valence top at zone-boundary point k = (0, 0, 0.5), so the holes' masses may differ from these."], "on_the_method": {"known_error": "We have no test on bands as narrow as its electrons' and holes', whose masses depend strongly on the functional, and whose real carriers often hop as small polarons."}}, "run_times": {"this_property": ["r²SCAN+rVV10 single point with band energies, 6 runs (80 atoms, 16 k-points): from 12 s (bands at 1 k-point) to 3.4 min (bands at 320 k-points) on 16 vCPUs (AMD EPYC), summing to 9.1 min.", "BoltzTraP2, band interpolation and Boltzmann transport (80 atoms, 19 bands, 221 irreducible k-points): 6 s on 4 vCPUs (AMD EPYC).", "Together these used 2.4 vCPU-hours."]}}